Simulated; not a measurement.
{"formula": "Cs5GaBr6", "space_group": "C2/m", "property": "relaxed structure and formation energy", "method": {"name": "r²SCAN+rVV10", "program": "dft"}, "notes": ["A learned potential took the relaxation's first steps, and DFT finished it. No distortion of lower symmetry was looked for, except any that an order of spins or orbitals brings, so the crystal may be unstable against one.", "The hull is built from a list of measured and predicted phases of these elements, in the same method. Most of those were relaxed by a learned potential and then loosely by DFT, which in a few left the potential's cell as it was.", "A label such as Cs1 counts that element's sites, in the structure's order.", "The formation energy is relative to bcc Cs, α-Ga and solid Br₂.", "Our list of phases has no other structure of this formula, so none was compared.", "The gap of a halide in r²SCAN+rVV10 is typically 25 to 35% too narrow, by our tests."], "structure": {"cell": {"a": 8.655, "b": 14.95, "c": 8.624, "beta": 109.61}, "sites": [["Cs", "2a", 0, 0, 0], ["Cs", "4g", 0, 0.3266, 0], ["Cs", "4h", 0, 0.1645, 0.5], ["Ga", "2d", 0, 0.5, 0.5], ["Br", "4i", 0.2739, 0, 0.7405], ["Br", "8j", 0.2304, 0.3461, 0.7324]], "relaxed_in": "r²SCAN+rVV10", "before_relaxation": {"source": "a calculated one from the Alexandria database", "space_group": "C2/m", "cell": {"a": 8.855, "b": 15.327, "c": 8.826, "beta": 109.57}, "sites": [["Cs", "2a", 0, 0, 0], ["Cs", "4g", 0, 0.3317, 0], ["Cs", "4h", 0, 0.1665, 0.5], ["Ga", "2d", 0, 0.5, 0.5], ["Br", "4i", 0.2714, 0, 0.7334], ["Br", "8j", 0.234, 0.3451, 0.7365]]}}, "values": {"formation_energy_eV_per_atom": -1.738, "energy_above_hull_meV_per_atom": 103, "cohesive_energy_eV_per_atom": 3.06, "band_gap_eV": 4.33, "gap_is_direct": true, "least_direct_gap_eV": 4.33, "density_g_per_cm3": 3.83, "volume_Å3_per_atom": 43.8, "magnetic_order": "none", "dimensions_of_bonding": 3, "is_polar": false, "nearest_neighbours_Å": {"Ga–Br": 3.26, "Cs–Br": 3.53}, "neighbours": {"Cs1": "6 Br (4 at 3.53 and 2 at 3.77 Å) [CsBr₆ octahedron, angles 81 to 99°]", "Cs2": "6 Br (2 at 3.53, 2 at 3.55 and 2 at 3.72 Å) [CsBr₆ octahedron, angles 81 to 95°]", "Cs3": "6 Br (2 at 3.55 and 4 at 3.56 Å) [CsBr₆ octahedron, angles 81 to 94°]", "Ga": "6 Br (4 at 3.26 and 2 at 3.29 Å) [GaBr₆ octahedron]", "Br1": "1 Ga at 3.29 Å and 5 Cs (2 at 3.55, 2 at 3.56 and 1 at 3.77 Å)", "Br2": "1 Ga at 3.26 Å and 5 Cs at 3.53 to 3.72 Å"}, "lowest_mixture_of_other_formulas": [{"formula": "CsBr", "space_group": "Pm-3m", "share_of_atoms": 0.75, "formation_energy_eV_per_atom": -2.06, "structure_is_from": "the Materials Project"}, {"formula": "CsGaBr3", "space_group": "P2_1/c", "share_of_atoms": 0.208, "formation_energy_eV_per_atom": -1.422, "structure_is_by_analogy": true}, {"formula": "Ga", "share_of_atoms": 0.042}], "energy_above_that_mixture_meV_per_atom": 103}, "notes_on_the_results": {"notes": ["No moments survive from a start with parallel spins.", "The band gap is direct, at the zone-boundary point k = (0, 0, 0.5). Here k is in the reciprocal axes of the conventional cell."], "on_the_method": {"known_error": "On compounds with a large volume per atom in our tests, it missed measured formation enthalpies by 0.06 eV per atom and volumes by 1.7% on average. Its competing phases and elements may have used any of our builds. Put on one zero, their energies agreed within 0.13 meV per atom in nine of ten, but about one magnetic run in fifty ended in another state."}}, "run_times": {"relaxation_and_ground_state": ["The learned potential PET-MAD, first guess at the structure, which DFT may not use (12 atoms): 9 s on 4 vCPUs (AMD EPYC).", "r²SCAN+rVV10 single point (12 atoms, 3×3×3 k-mesh, spin-polarised): 8 s on 16 vCPUs (Intel Xeon).", "r²SCAN+rVV10 relaxation, 2 runs (12 atoms): 13 s (100 k-points, 2 steps) and 20 s (3×3×3 k-mesh, 7 steps) on 16 vCPUs (Intel Xeon).", "r²SCAN+rVV10 single point with band energies, 3 runs (12 atoms, 3×3×3 k-mesh): from 7 s (bands at 17 k-points) to 11 s (bands at 75 k-points) on 16 vCPUs (Intel Xeon), summing to 27 s.", "Together these used 19 vCPU-minutes."]}}